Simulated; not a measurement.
{"formula": "Ba2SeS", "space_group": "R3m", "property": "refractive index and optical absorption", "method": {"name": "r²SCAN+rVV10 by independent particles, moved to HSE06's gap, without excitons, local fields, phonons or spin–orbit coupling", "program": "dft", "known_error": "In our tests on 54 crystals with direct gaps over 1.2 eV, it missed the refractive index measured below the gap by 3% on average, while Abbe numbers were about a quarter too high, and absorption near the edge was often only half the measured."}, "notes": ["The onsets share the error of HSE06's gap. In our tests on 150 semiconductors to which it gave 1 to 4 eV, HSE06 missed the measured gap by 0.3 eV on average, and was up to about 1 eV too narrow in ionic ones.", "Coordinates of k are in the reciprocal axes of the conventional cell.", "The remaining notes are on the crystal's structure and ground state.", "The gap in r²SCAN+rVV10 is typically 20 to 30% too narrow, by our tests."], "caution": "Some of these results are doubtful; see the notes after them.", "values": {"refractive_index_at_long_wavelengths": 2.16, "electronic_permittivity": 4.67, "refractive_index_at_589_nm": 2.27, "refractive_index_at_589_nm_by_polarisation": {"across c": 2.24, "along c": 2.33}, "birefringence_at_long_wavelengths": 0.062, "birefringence_at_589_nm": 0.083, "abbe_number": 13, "onset_of_direct_absorption_at_1_per_μm_eV": 3.24, "onset_above_band_gap_eV": 0.25, "onset_of_direct_absorption_at_10_per_μm_eV": 3.61, "direct_absorption_at_589_nm_per_μm": 0, "efficiency_of_an_ideal_solar_cell_0.5_μm_thick_by_direct_absorption_percent": 2.3}, "structure": {"cell": {"a": 4.488, "c": 23.534}, "sites": [["Ba", "3a", 0, 0, 0], ["Ba", "3a", 0, 0, 0.1736], ["Se", "3a", 0, 0, 0.4193], ["S", "3a", 0, 0, 0.5877]], "relaxed_in": "r²SCAN+rVV10", "starting_structure": "a calculated one from the Alexandria database"}, "ground_state": {"method": "r²SCAN+rVV10", "program": "dft", "energy_above_hull_meV_per_atom": 79, "magnetic_order": "none"}, "notes_on_the_results": {"notes": ["Every transition is moved up by 0.60 eV, which makes the least direct gap 3.23 eV, as in HSE06. The band gap in HSE06 is 2.99 eV, and without phonons nothing is absorbed between the two.", "The transition across r²SCAN+rVV10's least direct gap, at the zone-boundary point k = (0, 0.5, 1), is weak: its Kane energy 2|p|²/m is 0.84 eV, as a mean over polarisations (1.3 across c and 0.00 along c). The first transition at that point whose mean Kane energy is 1 eV or more lies 2.97 eV higher.", "Some polarisation reaches 1 per μm at 3.23 eV, and at 3.33 eV all of them do, a spread of 0.10 eV. By axis, it is first reached at 3.23 eV across c and 3.33 eV along c.", "Up to 10 eV, the mean ε₂, smoothed by 0.1 eV, has a peak of 8.3 at 7.2 eV.", "Sunlight (AM1.5G) offers 1.9 mA/cm² above the band gap of 2.99 eV, of which a film 500 nm thick on a mirror, with no reflection at its front, absorbs 1.0 by direct transitions. With only the radiative loss of a perfect absorber with that gap, a film's efficiency would be 2.3%.", "Spin–orbit coupling, which is left out, narrows the band gap by 0.05 eV, and may move the onsets by as much.", "The remaining notes are on the crystal's structure and ground state.", "Another structure of this formula, one from Alexandria in space group R-3m, lies 74 meV per atom below the crystal."]}, "run_times": {"this_property": ["HSE06 single point with band energies (4 atoms, 64 k-points, bands at 3 k-points): 13 s on 16 vCPUs (Intel Xeon).", "r²SCAN+rVV10 single point with independent-particle optics (4 atoms, 196 k-points, 56 bands, k·p interpolation between the k-points): 26 s on 4 vCPUs (Intel Xeon).", "r²SCAN+rVV10 single point with independent-particle optics (4 atoms, 196 k-points, 1 k-point for the optics, 21 empty bands): 20 s on 4 vCPUs (Intel Xeon).", "Together these used 6.5 vCPU-minutes."]}}